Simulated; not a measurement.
{"formula": "Co2ZrAl", "space_group": "Fm-3m", "property": "vacancy", "of": {"defect": "Al vacancy", "ends_as": "Co on Al's site beside a vacancy of Co", "charge": 0}, "method": {"name": "r²SCAN supercell, relaxed in a fixed cell", "program": "dft", "known_error": "In 25 pure metals the vacancy's energy was 0.3 eV from the measured one on average and up to 1.1 eV off; no alloy or metallic compound was checked, and of magnetic compounds only two oxides, whose O vacancies were 0.3 and 0.9 eV too high."}, "notes": ["It is in an antiferromagnetic supercell of 64 atoms that repeats every 10.5 Å.", "In the compound the chemical potential of Al is at most its element's, and wherever it is lower, the vacancy costs less by as much.", "The remaining notes are on the crystal's structure and ground state.", "r²SCAN can give a metal moments that are too large, or that the real one lacks, and can choose the wrong order."], "caution": "The crystal's structure or ground state is in some doubt; see the notes after the results.", "structure": {"cell": {"a": 6.08}, "sites": [["Co", "8c", 0.25, 0.25, 0.25], ["Zr", "4a", 0, 0, 0], ["Al", "4b", 0.5, 0.5, 0.5]], "relaxed_in": "r²SCAN", "starting_structure": "a calculated one from the Materials Project"}, "values": {"formation_energy_with_its_atom_put_in_its_element_eV": 2.96, "the_same_with_no_atom_moved_eV": 4.39, "element_as": "fcc Al (space group Fm-3m)", "change_of_net_moment_muB": 0.7}, "ground_state": {"method": "r²SCAN", "program": "dft", "energy_above_hull_meV_per_atom": 0, "magnetic_order": "antiferromagnetic"}, "notes_on_the_results": {"notes": ["Relaxing moves the nearest atoms: 8 Co by between 2.60 Å inwards and 0.13 Å outwards; 6 Zr by 0.03 to 0.14 Å inwards. One Co atom moves into the empty site and leaves its own, so the defect is an antisite beside a vacancy of Co. The distances that shorten by 0.4 Å or more, to under 3.6 Å, are 1 Co–Zr from 4.97 to 2.94 Å, 2 Co–Zr from 5.08 to 3.02 Å, 3 Co–Co from 4.30 to 2.63 Å, 2 Co–Co from 3.07 to 2.66 Å and 1 Co–Co from 5.27 to 2.75 Å.", "A learned potential (PET-OMat) gave DFT its first guess. It also pushed the atoms around this vacancy to look for other minima, and the lowest that it reached in that way led DFT to the form that counts. Such a search can miss a still lower one. Also relaxed: the same site from its first guess, 1.22 eV higher (its largest move is Zr's 0.10 Å). That comparison is only on the relaxation's coarser k-points.", "The remaining notes are on the crystal's structure and ground state.", "In its magnetic order, a distortion strains the crystal by up to 2.1%, which is averaged out in the structure that is given."]}, "run_times": {"this_property": ["The learned potential PET-OMat, relaxations of a supercell with a vacancy (63 atoms, 1 defect position): 34 s on 16 vCPUs (AMD EPYC).", "r²SCAN relaxation in a fixed cell, 3 runs (3×3×3 k-mesh, spin-polarised): from 96 s (63 atoms, 4 steps) to 3.9 min (63 atoms, 5 steps) on 16 vCPUs (AMD EPYC), summing to 8.6 min.", "r²SCAN single point, 2 runs (spin-polarised): 13 s (8 atoms, 1,536 k-points) and 2.5 min (63 atoms, 3×3×3 k-mesh) on 16 vCPUs (Intel Xeon).", "r²SCAN single point (8 atoms, 216 k-points, spin-polarised): 9 s on 4 vCPUs (Intel Xeon 6975P-C).", "r²SCAN single point (63 atoms, 192 k-points, spin-polarised): 6.0 min on 32 vCPUs (AMD EPYC).", "Together these used 6.4 vCPU-hours.", "Its runs, timed or not, include those on the perfect crystal, but not any shared ones behind its element's energy."]}}